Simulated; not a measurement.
{"formula": "Rb2KMn3Br9", "space_group": "R-3m", "property": "relaxed structure and formation energy", "method": {"name": "r²SCAN+U+rVV10 (U = 1.7 eV on Mn)", "program": "dft", "known_error": "On oxides and halides with a U in our tests, it missed measured formation enthalpies by 0.03 eV per atom and volumes by 2% on average. Its competing phases and elements may have used any of our builds. Put on one zero, their energies agreed within 0.13 meV per atom in nine of ten, but about one magnetic run in fifty ended in another state."}, "notes": ["A learned potential took the relaxation's first steps, and DFT finished it. No distortion of lower symmetry was looked for, except any that an order of spins or orbitals brings, so the crystal may be unstable against one.", "The hull is built from a list of measured and predicted phases of these elements, in the same method. Most of those were relaxed by a learned potential and then loosely by DFT, which in a few left the potential's cell as it was.", "The energies of the metals with a U, and of O₂, F₂ and Cl₂, each have a shift that is fitted to measured formation enthalpies.", "A label such as Mn1 counts that element's sites, in the structure's order.", "The formation energy is relative to bcc Rb, bcc K, Mn's fitted energy and solid Br₂.", "Our list of phases has no other structure of this formula, so none was compared.", "Its gap is called direct or indirect in the zone of the magnetic cell, which is twice as large as the crystal's primitive cell and folds its bands.", "In our tests on five chlorides and bromides, the gap in r²SCAN with a U was up to 1.5 eV too narrow.", "r²SCAN+U+rVV10 can choose the wrong magnetic order, or give one to a crystal that really has none."], "values": {"formation_energy_eV_per_atom": -1.558, "energy_above_hull_meV_per_atom": 22, "band_gap_eV": 3.92, "gap_is_direct": true, "least_direct_gap_eV": 3.92, "density_g_per_cm3": 3.99, "volume_Å3_per_atom": 30.34, "magnetic_order": "antiferromagnetic", "kind_of_order_is_decided_in_this_method": true, "net_moment_μB_per_formula_unit": 0.0, "dimensions_of_bonding": 3, "is_polar": false, "nearest_neighbours_Å": {"Mn–Br": 2.65, "K–Br": 3.72, "Rb–Br": 3.72}, "neighbours": {"Rb": "12 Br (6 at 3.72, 3 at 3.77 and 3 at 3.89 Å) [RbBr₁₂ anticuboctahedron]", "K": "12 Br (6 at 3.72 and 6 at 3.80 Å) [KBr₁₂ cuboctahedron]", "Mn1": "6 Br at 2.68 Å [MnBr₆ octahedron]", "Mn2": "6 Br (3 at 2.65 and 3 at 2.67 Å) [MnBr₆ octahedron]", "Br1": "2 Mn at 2.65 Å (180° apart), 2 K at 3.72 Å and 2 Rb at 3.77 Å", "Br2": "2 Mn at 2.67 and 2.68 Å (73° apart), 3 Rb (2 at 3.72 and 1 at 3.89 Å) and 1 K at 3.80 Å"}, "shortest_distances_of_other_pairs_Å": {"Mn–Mn": 3.19}, "lowest_mixture_of_other_formulas": [{"formula": "RbMnBr3", "space_group": "Pnma", "share_of_atoms": 0.667, "formation_energy_eV_per_atom": -1.585, "structure_is_by_analogy": true}, {"formula": "KMnBr3", "space_group": "Pnma", "share_of_atoms": 0.333, "formation_energy_eV_per_atom": -1.572, "structure_is_from": "the Materials Project"}], "energy_above_that_mixture_meV_per_atom": 22}, "structure": {"cell": {"a": 7.448, "c": 28.423}, "sites": [["Rb", "6c", 0, 0, 0.2245], ["K", "3a", 0, 0, 0], ["Mn", "3b", 0, 0, 0.5], ["Mn", "6c", 0, 0, 0.3878], ["Br", "9e", 0.5, 0, 0], ["Br", "18h", 0.1666, 0.8334, 0.5563]], "relaxed_in": "r²SCAN+U+rVV10 (U = 1.7 eV on Mn)", "before_relaxation": {"source": "a calculated one, made by putting other elements into a structure from the Materials Project or the Crystallography Open Database and relaxing it with the learned potential PET-OMat", "space_group": "R-3m", "cell": {"a": 7.644, "c": 28.905}, "sites": [["Rb", "6c", 0, 0, 0.2266], ["K", "3a", 0, 0, 0], ["Mn", "3b", 0, 0, 0.5], ["Mn", "6c", 0, 0, 0.3867], ["Br", "9e", 0.5, 0, 0], ["Br", "18h", 0.1613, 0.8387, 0.5567]]}}, "notes_on_the_results": {"notes": ["Through its 6 Br, Mn1 shares faces with 2 Mn. Through its 6 Br, Mn2 shares a face with 1 Mn, and corners with 3 Mn (Mn–Br–Mn 180°). That count leaves out Rb and K.", "Occupations of the d shells' natural orbitals, out of 1 for each spin, with U = 1.7 eV on Mn: Mn1, majority 1.00 × 5 and minority 0.11 × 2, 0.03 × 3; Mn2, majority 1.00 × 3, 0.99 × 2 and minority 0.11 × 2, 0.03 × 3."]}, "run_times": {"relaxation_and_ground_state": ["The learned potential PET-OMat, first guess at the structure, which DFT may not use (15 atoms): 9 s on 4 vCPUs (Intel Xeon).", "r²SCAN+U+rVV10 single point, 5 runs (15 atoms, spin-polarised): from 13 s (25 k-points) to 19 s (32 k-points, light settings) on 4 vCPUs (Intel Xeon), summing to 75 s.", "r²SCAN+U+rVV10 single point, 7 runs (30 atoms, spin-polarised, light settings): from 5 s to 18 s (both of those: 16 k-points) on 16 vCPUs, summing to 73 s.", "r²SCAN+U+rVV10 relaxation, 3 runs (spin-polarised): from 14 s (15 atoms, 108 k-points, 2 steps) to 19 s (15 atoms, 25 k-points, 7 steps) on 16 vCPUs, summing to 50 s.", "r²SCAN+U+rVV10 single point with band energies, 2 runs (30 atoms, 50 k-points, spin-polarised): 25 s (bands at 8 k-points) and 62 s (bands at 25 k-points) on 16 vCPUs (Intel Xeon).", "Together these used 62 vCPU-minutes."]}}